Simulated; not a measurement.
{"material": "R32 Ni₃S₂(10-11) on Fm-3m Cu(100)", "family": "joints between two conductors", "design": {"substrate": "Cu", "film": "Ni3S2", "fit": 1}, "method": "One abrupt interface between two stoichiometric slabs in vacuum, at 0 K, with the film strained to the substrate. Indices are on the axes of each space group's standard setting. Each crystal was relaxed beforehand in r²SCAN+rVV10 in VASP. The learned potential PET-MAD ranked its faces and endings, and with D3 chose the arrangement, and but for magnetic metals and some other magnets set the film's thinning and inner displacements and each slab's far face, which DFT holds as they are. r²SCAN+rVV10 in our DFT code (PAW, 480 eV, dipole correction) relaxed up to 6 Å on each side of the interface, and the same atoms of each slab alone, for up to three pairs of endings. The values are those of the pair with the highest work of separation less the cost of its two cuts, which is the potential's less what the bare slabs gain in DFT.", "check_against_measurements": {"summary": "The works were compared with published values for 30 pairs. The 6 pairs of solid elements, whose values rest on estimated surface energies, were 0.27 J/m² off (root mean square), but the 24 of a metal on a carbide, nitride or boride, mostly measured as liquid drops and then raised by 28% (the median by which the solid metals' calculated surface energies exceed their liquids' measured surface tensions), were 1.3 J/m² too high on average, and their differences hardly beat predicting none (1.15 against 1.26 J/m²). The work functions of 41 faces, nearly all of elements, were 0.31 eV off, and 0.11 eV too low on average. Works between other compounds, and the distance, are unchecked. About a fifth of the library was added after this comparison: most of its magnets, ordered alloys and semimetals, every crystal of over 24 atoms, and those with Pr, Nd or a noble gas.", "properties": {"work of separation": {"bar": "missed, with an error in a change of 1.18 J/m², against a bar of 0.45 and 1.44 for predicting no change", "least_change_taken_as_resolved": "1.45 J/m²"}, "contact potential": {"bar": "missed, with an error in a change of 0.41 eV, against a bar of 0.30 and 0.82 for predicting no change", "least_change_taken_as_resolved": "0.45 eV"}}}, "warnings": ["Nothing tests how far the two crystals would react in time, or whether this interface could be grown. Other faces, endings or oxygen contents can give very different values."], "substrate": {"formula": "Cu", "space_group": "Fm-3m", "lattice_lengths_A": [3.569, 3.569, 3.569], "face": "(100)", "cells_in_the_ending": 1, "outer_planes_before_relaxing": "Cu, Cu at 1.8 Å", "bare_work_function_eV": 4.6}, "film": {"formula": "Ni3S2", "space_group": "R32", "lattice_lengths_A": [5.659, 5.659, 7.032], "face": "(10-11)", "cells_in_the_ending": 1, "outer_planes_before_relaxing": "NiS, Ni at 1.0 Å, NiS at 2.0 Å", "on_the_relaxed_bare_face": "each element's outermost atom lies at a depth of 0.0 Å for S and 0.1 Å for Ni", "note": "The lattice lengths are the unstrained crystal's, and the bare levels the strained film's.", "bare_work_function_eV": 4.7}, "fit": "2 cells of Ni₃S₂(10-11) on 5 of Cu(100), with [10-1-2] along [01-3], in 31.9 Å² and 65 atoms; the film is strained by −0.3% and −1.2% in the plane and +0.9% along its normal", "values": {"work_of_separation_J_per_m2": 2.08, "shortest_distance_across_A": 2.28, "contact_potential_eV": 0.1}, "standard_errors": {}, "definitions": {"work_of_separation_J_per_m2": "The energy to part the interface into two relaxed slabs, with the film still strained.", "shortest_distance_across_A": "The shortest distance between an atom of the substrate and one of the film.", "contact_potential_eV": "The film's work function less the substrate's, on the bare faces that join."}, "search": ["the learned potential PET-MAD, with D3's dispersion, relaxed 32 placings, and has a work of separation of 2.35 J/m² for this one", "Ni₃S₂ ends, before relaxing and in one cell of its face, in NiS, Ni at 1.0 Å, NiS at 2.0 Å", "Ni₃S₂ is chiral, and the search may have laid it in either hand"], "other_endings": [], "bonding": "shortest distance across 2.28 Å (S–Cu, the film's atom first); contacts within 1.17 times their covalent radii and 0.7 Å of both atoms' shortest: S–Cu 12.6 per nm² at 2.28–2.48 Å, Ni–Cu 22.0 per nm² at 2.35–2.91 Å", "structure": {"cell_A": [[2.524, 5.048, 0.0], [-5.048, 2.524, 0.0], [0.0, 0.0, 35.84]], "symbols": "Cu Cu Cu Cu Cu Cu Cu Cu Cu Cu Cu Cu Cu Cu Cu Cu Cu Cu Cu Cu Cu Cu Cu Cu Cu Cu Cu Cu Cu Cu Cu Cu Cu Cu Cu Ni S Ni S Ni Ni S Ni S Ni Ni S Ni S Ni Ni S Ni S Ni Ni S Ni S Ni Ni S Ni S Ni", "substrate_atoms": 35, "positions_from_the_learned_potential_A": [[-2.52, 2.52, 6.59], [-1.26, 3.78, 8.31], [-2.52, 2.52, 10.09], [-1.26, 3.79, 11.84], [-2.52, 2.52, 13.59], [-1.27, 3.77, 15.35], [-2.51, 2.5, 17.28], [-2.52, 5.05, 6.59], [-1.26, 6.31, 8.31], [-2.52, 5.05, 10.09], [-1.26, 6.31, 11.84], [-2.52, 5.05, 13.6], [-1.23, 6.32, 15.36], [-2.54, 5.03, 16.98], [-2.52, 7.57, 6.59], [-3.79, 3.78, 8.31], [-5.05, 2.52, 10.09], [-3.79, 3.79, 11.84], [2.52, 5.05, 13.59], [-3.78, 3.75, 15.34], [2.51, 5.03, 17.09], [0.0, 2.52, 6.59], [1.26, 3.78, 8.31], [0.0, 2.52, 10.09], [1.26, 3.79, 11.84], [-0.0, 2.52, 13.6], [1.25, 3.82, 15.33], [0.03, 2.54, 17.04], [0.0, 5.05, 6.59], [-1.26, 1.26, 8.31], [0.0, 5.05, 10.09], [-1.26, 1.26, 11.84], [-0.01, 5.05, 13.59], [-1.28, 1.26, 15.4], [0.01, 5.08, 17.19], [-1.22, 6.35, 29.12], [-1.59, 1.13, 29.25], [1.52, 4.26, 28.24], [-0.38, 3.61, 27.2], [-0.72, 1.37, 27.15], [-1.3, 6.5, 25.2], [-1.63, 1.14, 25.16], [1.52, 4.31, 24.16], [-0.35, 3.67, 23.15], [-0.66, 1.46, 23.13], [-1.23, 6.63, 21.2], [-1.59, 1.2, 21.12], [1.57, 4.33, 20.1], [-0.28, 3.66, 19.08], [-1.62, 5.42, 19.11], [0.04, 2.56, 29.12], [-2.85, 4.91, 29.25], [-2.27, 3.0, 28.24], [-4.16, 2.35, 27.2], [-1.98, 5.16, 27.15], [-0.04, 2.71, 25.2], [-2.89, 4.92, 25.16], [-2.27, 3.05, 24.16], [-4.14, 2.43, 23.18], [-1.91, 5.25, 23.13], [0.0, 2.76, 21.15], [-2.81, 5.01, 21.11], [-2.23, 3.17, 20.01], [-4.12, 2.55, 19.16], [-0.74, 1.46, 19.06]], "relaxed_positions_A": [[-2.52, 2.52, 6.59], [-1.26, 3.78, 8.31], [-2.52, 2.52, 10.09], [-1.26, 3.79, 11.84], [-2.52, 2.52, 13.61], [-1.26, 3.77, 15.39], [-2.51, 2.51, 17.33], [-2.52, 5.05, 6.59], [-1.26, 6.31, 8.31], [-2.52, 5.05, 10.09], [-1.26, 6.31, 11.84], [-2.52, 5.05, 13.62], [-1.23, 6.32, 15.4], [-2.54, 5.03, 17.01], [-2.52, 7.57, 6.59], [-3.79, 3.78, 8.31], [-5.05, 2.52, 10.09], [-3.79, 3.79, 11.84], [2.52, 5.05, 13.62], [-3.79, 3.75, 15.38], [2.5, 5.02, 17.15], [0.0, 2.52, 6.59], [1.26, 3.78, 8.31], [0.0, 2.52, 10.09], [1.26, 3.79, 11.84], [-0.0, 2.52, 13.62], [1.24, 3.81, 15.37], [0.04, 2.54, 17.1], [0.0, 5.05, 6.59], [-1.26, 1.26, 8.31], [0.0, 5.05, 10.09], [-1.26, 1.26, 11.84], [-0.01, 5.06, 13.62], [-1.28, 1.27, 15.44], [0.01, 5.1, 17.25], [-1.21, 6.37, 29.18], [-1.58, 1.15, 29.3], [1.53, 4.28, 28.3], [-0.36, 3.63, 27.26], [-0.7, 1.39, 27.2], [-1.28, 6.52, 25.25], [-1.61, 1.16, 25.21], [1.53, 4.33, 24.22], [-0.34, 3.68, 23.21], [-0.65, 1.48, 23.19], [-1.22, 6.6, 21.25], [-1.58, 1.18, 21.18], [1.57, 4.32, 20.17], [-0.27, 3.65, 19.14], [-1.63, 5.4, 19.15], [0.05, 2.58, 29.18], [-2.84, 4.93, 29.3], [-2.26, 3.02, 28.3], [-4.15, 2.37, 27.26], [-1.97, 5.18, 27.2], [-0.02, 2.74, 25.25], [-2.88, 4.94, 25.21], [-2.26, 3.07, 24.22], [-4.13, 2.44, 23.23], [-1.91, 5.26, 23.19], [0.01, 2.75, 21.2], [-2.8, 5.0, 21.17], [-2.22, 3.17, 20.07], [-4.12, 2.53, 19.22], [-0.74, 1.44, 19.1]], "largest_force_eV_per_A": 0.016}, "run_times": ["structure search with the learned potential PET-MAD and D3 (65 atoms): 78 s on 16 vCPUs (AMD EPYC).", "r²SCAN+rVV10 relaxation of a slab in our DFT code, 3 runs (30 to 65 atoms): 47 to 146 s each on 16 vCPUs (AMD EPYC).", "r²SCAN+rVV10 single point of a slab in our DFT code, 3 runs (30 to 65 atoms): 36 to 277 s each on 16 vCPUs (AMD EPYC, Intel Xeon)."]}